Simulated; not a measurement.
{"formula": "ZrMoO5", "space_group": "C2/c", "property": "spin–orbit splittings at the band edges", "method": {"name": "r²SCAN with spin–orbit coupling", "program": "dft", "known_error": "In our tests on 11 semiconductors with no atom heavier than tellurium, r²SCAN's split-off energies were typically 5% under the measured ones (in Carrier and Wei, arXiv:cond-mat/0403409), while its gaps are usually too narrow, and its spin splittings have had only one test against measurement (Sakano et al., arXiv:1205.3005)."}, "notes": ["The bands, and so the gap, were made self-consistent with spin–orbit coupling, with no atom moved.", "The crystal has an inversion, which with time reversal keeps every level twofold, so no band's spins are split.", "Coordinates of k are in the reciprocal axes of the conventional cell.", "The remaining notes are on the crystal's structure and ground state.", "The gap in r²SCAN is typically 20 to 30% too narrow, by our tests."], "values": {"r²SCAN_gap_without_the_coupling_eV": 2.49, "r²SCAN_gap_with_the_coupling_eV": 2.49, "valence_top_at": "zone-boundary point k = (0, 1, 0)", "conduction_bottom_at": "Γ", "valence_spin_splitting_meV": 0, "valence_spin_splitting_coefficient_α_eV_Å": 0, "conduction_spin_splitting_meV": 0, "conduction_spin_splitting_coefficient_α_eV_Å": 0}, "structure": {"cell": {"a": 8.261, "b": 8.178, "c": 7.812, "beta": 119.01}, "sites": [["Zr", "4a", 0, 0, 0], ["Mo", "4e", 0, 0.385, 0.25], ["O", "4e", 0, 0.9515, 0.25], ["O", "8f", -0.0128, 0.2568, 0.062], ["O", "8f", 0.2016, 0.5059, 0.3435]], "relaxed_in": "r²SCAN", "starting_structure": "a calculated one from the Alexandria database"}, "ground_state": {"method": "r²SCAN", "program": "dft", "energy_above_hull_meV_per_atom": 88, "magnetic_order": "none"}, "notes_on_the_results": {"notes": ["Without the coupling, neither edge is a threefold level that lies clear of the other bands, so no split-off energy is given."]}, "run_times": {"this_property": ["r²SCAN+SOC single point with band energies (14 atoms, 45 k-points, with a search for the band edges over many further k-points): 12 s on 16 vCPUs (AMD EPYC)."]}}